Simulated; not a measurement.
{"formula": "Mg4B6O13", "space_group": "I-43m", "property": "surface energy and band edges", "of": {"face": "(1 1 0)", "termination": "half a plane of B, with 2 O at 0.30 Å beneath it as cut"}, "method": {"name": "r²SCAN on a slab, with HSE06 for the band edges that are marked so", "program": "dft", "known_error": "In our tests on ten faces, ionisation energies were on average 0.4 eV off in HSE06 and 0.8 in r²SCAN, and up to 1.1 and 1.7 too low (MgO), and seven faces' affinities 0.3 and 0.4 eV off on average, and up to 0.9 and 1.2; the surface energy is untested."}, "notes": ["The cut parts groups that share a corner in the crystal, and leaves the bridging O on only one of them. Such a face may bond again in a way that wasn't found, and lie much lower.", "The band edges are the crystal's own, and leave out the face's states in the gap.", "The cut leaves half of one plane on each side, and a face that ends in a whole plane can have very different values.", "The cut breaks 10.1 B–O (1.47 Å) and 10.1 Mg–O (1.96 Å) bonds per nm², for the two new faces together.", "The slab is bare and stoichiometric. A learned potential (PET-OMat) chose its cut and starting positions, from which r²SCAN relaxed it, with its middle held. A reconstruction may have been missed.", "The remaining notes are on the crystal's structure and ground state.", "The gap in r²SCAN is typically 20 to 30% too narrow, by our tests."], "caution": "Some of these results are doubtful; see the notes after them.", "structure": {"cell": {"a": 7.48}, "sites": [["Mg", "8c", 0.1552, 0.1552, 0.1552], ["B", "12d", 0.25, 0.5, 0], ["O", "2a", 0, 0, 0], ["O", "24g", 0.1408, 0.1408, 0.4164]], "relaxed_in": "r²SCAN", "starting_structure": "a guess, made by putting other elements into another crystal's structure, and relaxing or resizing it with learned potentials", "slab": {"atoms": 69, "thickness_A": 15.9, "surface_cell": {"a": 6.48, "b": 6.48, "gamma": 109.5}}}, "values": {"surface_energy_J_per_m2": 1.37, "ionisation_energy_eV": 7.77, "electron_affinity_eV": 2.2, "ionisation_energy_hse06_eV": 8.64, "electron_affinity_hse06_eV": 1.89, "gap_at_face_eV": 5.18, "filled_surface_states_above_valence_top_eV": 0.39, "tensile_surface_stress_averaged_over_directions_N_per_m": 0.0, "outer_atoms_move_out_from_slab_middle_A": {"B": -0.44}}, "ground_state": {"method": "r²SCAN", "program": "dft", "energy_above_hull_meV_per_atom": 19, "magnetic_order": "none"}, "notes_on_the_results": {"notes": ["Relaxing forms new B–O bonds of 1.44 Å in place of severed ones.", "It moves B atoms by up to 1.8 Å, so the values are of a face that has rearranged, and may no longer end as it was cut."]}, "run_times": {"this_property": ["The learned potential PET-OMat, first guess at the structure, which DFT may not use (23 atoms): 14 s on 4 vCPUs (AMD EPYC).", "The learned potential PET-OMat, screening and relaxations of candidate slabs, 5 runs: from 89 s (at most 128 atoms, 1 face) to 6.8 min (at most 128 atoms, 5 faces) on 16 vCPUs, summing to 16 min.", "r²SCAN relaxation in a fixed cell, 4 runs (9 k-points, cell with vacuum): from 19 s (46 atoms, 7 steps) to 1.9 min (115 atoms, 8 steps) on 16 vCPUs, summing to 3.5 min.", "r²SCAN single point, 15 runs: from 16 s (69 atoms, 9 k-points, cell with vacuum) to 8.0 min (184 atoms, 40 k-points, cell with vacuum) on 16 vCPUs (AMD EPYC), summing to 34 min.", "r²SCAN single point, 5 runs: from 12 s (23 atoms, 64 k-points) to 55 s (23 atoms, 66 k-points) on 4 vCPUs, summing to 2.0 min.", "r²SCAN single point with band energies, 2 runs (cell with vacuum): 39 s (69 atoms, 16 k-points, bands at 20 k-points) and 83 s (115 atoms, 9 k-points, bands at 16 k-points) on 16 vCPUs (AMD EPYC).", "r²SCAN single point with band energies, 2 runs (23 atoms, bands at 1 k-point): 5 s (3×3×3 k-mesh) and 6 s (32 k-points) on 4 vCPUs (AMD EPYC).", "HSE06 single point with band energies (23 atoms, 3×3×3 k-mesh, bands at 1 k-point): 11 s on 16 vCPUs (AMD EPYC).", "HSE06 single point (46 atoms, 4 k-points, cell with vacuum): 27 s on 16 vCPUs (AMD EPYC).", "Together these used 15 vCPU-hours.", "These runs were for 6 cuts of its faces together."]}}